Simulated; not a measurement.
{"formula": "BaOsO3", "space_group": "Pm-3m", "property": "optical response and colour of a metal", "method": {"name": "r²SCAN", "program": "dft", "known_error": "In our tests on 21 metals, its reflectance near 633 nm missed the measured one by 4 percentage points in the median, but by 19 to 28 in copper, TiN and AuAl₂, and in an earlier test by 38 in VN."}, "notes": ["The spectrum is that of independent particles, without local fields or spin–orbit coupling. The free electrons' damping isn't calculated, but taken as 0.1 eV. The transitions between bands are smeared by 0.1 eV, and their lifetimes, which would smooth peaks and dips, are left out.", "A reflectance is a flat surface's at normal incidence, and the colour is that of its mirror reflection in daylight. They and ε are means over polarisations. The film is free-standing and has that mean ε, and the sunlight is AM1.5G. The sphere is far smaller than the wavelength, and a value for a range is a mean over photon energy. The dip is the lowest clear local minimum from 390 to 750 nm, and its place is only rough.", "These are the figures of the magnetic order that is given, and can change much with that order. The plasma energy and colour can be far off if the moments are false. Its magnetic order, with its orbitals, has less symmetry than the structure, and so adds to any difference between polarisations. Domains, or warmth, would average that part out.", "The lowest plasmon is taken as the first energy at which ε₁ rises through zero with an ε₂ under 2, or under 5 if that zero is sharp. The strongest peak of energy loss can lie far higher.", "The remaining notes are on the crystal's structure and ground state.", "A real form can lie above another if it is made at high pressure or temperature. DFT can also misrank two forms, as r²SCAN puts rutile above anatase, and hcp Co above bcc.", "Without a U, r²SCAN can turn an insulating oxide or halide with moments into a metal.", "The magnetic orders were compared without spin–orbit coupling, which is strong on Os, and can change which is lowest.", "r²SCAN can give a metal moments that are too large, or that the real one lacks, and can choose the wrong order."], "caution": "The crystal's structure or ground state is in some doubt; see the notes after the results.", "structure": {"cell": {"a": 4.027}, "sites": [["Ba", "1a", 0, 0, 0], ["Os", "1b", 0.5, 0.5, 0.5], ["O", "3c", 0, 0.5, 0.5]], "relaxed_in": "r²SCAN", "starting_structure": "a calculated one from the Materials Project"}, "values": {"unscreened_plasma_energy_of_free_electrons_eV": 3.03, "polarisation_of_plasmon_and_onset": "in the direction in which the crystal conducts best", "lowest_plasmon_eV": 1.58, "interband_onset_eV": null, "width_of_clear_window_above_plasmon_eV": 1.79, "reflectance_percent": {"450 nm": 11, "550 nm": 23, "633 nm": 29, "650 nm": 29}, "permittivity_at_633_nm": {"ε1": 0.44, "ε2": 0.81}, "dip_in_reflectance": {"wavelength_nm": 500, "reflectance_percent": 8}, "interband_ε2": {"0.5 eV": 1.3, "0.75 eV": 33, "1 eV": 18, "1.25 eV": 3.7, "1.5 eV": 3.2, "2 eV": 0.66, "3 eV": 0.65, "5 eV": 2.2}, "colour_CIELAB": {"L*": 53, "a*": 14, "b*": 24, "C*": 28}, "sunlight_absorbed_by_an_opaque_piece_percent": 57, "daylight_through_a_10_nm_film_percent": 93, "width_of_hyperbolic_range_eV": null, "absorption_of_a_small_sphere_in_water_um2_per_um3": {"400 to 700 nm": 14, "700 to 1350 nm": 21}, "mean_interband_ε2_from_800_to_2500_nm": 14}, "ground_state": {"method": "r²SCAN", "program": "dft", "energy_above_hull_meV_per_atom": 96, "magnetic_order": "antiferromagnetic"}, "notes_on_the_results": {"notes": ["The free electrons' plasma energy is 3.03 eV (3.7 along a, 3.7 along b and 0.5 along c). The plasmon is given for light polarised in the direction in which the crystal conducts best. With the transitions between bands, the lowest plasmon lies at 1.58 eV, where that polarisation's ε₁ rises through zero and ε₂, with the free electrons' part, is 1.1.", "Up to 8 eV, the mean ε₂ of the transitions between bands has local peaks of 44 at 0.8 eV, 6.0 at 4.0 eV and 5.7 at 6.8 eV. For light polarised in the direction in which the crystal conducts best, the ε₂ of the transitions between bands is already over 1 at 0.3 eV, the lowest energy that is looked at, so no onset is given. But it falls under 1 higher up. Counting only energies below 5 eV, it stays there longest from 1.02 eV, and that stretch ends at 3.37 eV. It stays under 1 from the plasmon up to 3.37 eV, which is a clear window of 1.79 eV.", "At 633 nm, by axis, ε is −3.4 + 1.2i along c, 2.4 + 0.63i along b and 2.4 + 0.63i along a. Depending on the polarisation, the reflectance runs from 5 to 76%, a contrast of 71 points.", "Between 0.5 and 5 eV, a small sphere of it in water absorbs with its most prominent peak at 1.22 eV, where its cross-section for each volume is 69 μm² per μm³ and ε is −3.5 + 1.3i for the polarisation that absorbs most. The sphere's plasmon needs ε₁ near −3.5 and a small ε₂.", "From 1.70 eV to 2.26 eV the crystal is hyperbolic: ε₁ is negative for one polarisation and positive for another, and in both larger in size than ε₂. The loss matters least at 1.90 eV, where ε is −4.0 + 1.3i along c and 2.1 + 0.63i along b. Its lower end is set by the positive ε₁, and just beyond it ε is 0.77 + 0.79i along b. Its upper end is set by the negative ε₁, and just beyond it ε is −0.45 + 0.47i along c. The next widest such range is from 0.30 to 0.73 eV.", "The order of its spins splits polarisations that the structure makes alike, so its contrast between polarisations and any hyperbolic range may owe something to that order, and aren't given as values.", "The remaining notes are on the crystal's structure and ground state.", "Another structure of this formula, one built by analogy with a form of BaRuO₃, in space group P6_3/mmc, lies 46 meV per atom below the crystal.", "In its magnetic order, a distortion strains the crystal by up to 1.2%, which is averaged out in the structure that is given.", "Spin–orbit coupling takes the ground state's density of states at the Fermi level from 0.20 to 0.41 per eV per atom.", "By the formula's charges, its Os has four 5d electrons, and in an octahedron spin–orbit coupling usually leaves such an ion with no moment (J = 0). So the real crystal may well have no moments on Os, and no order of them. In our tests K₂OsBr₆ and Ba₂YIrO₆ kept their moments even with the coupling, though both are really non-magnetic (Warzanowski et al., doi:10.1103/PhysRevB.108.125120, 2023; and Hammerath et al., arXiv:1707.06027, 2017)."]}, "run_times": {"this_property": ["r²SCAN single point with independent-particle optics (20 atoms, 432 k-points, 122 empty bands, spin-polarised): 21 min on 16 vCPUs (AMD EPYC)."]}}